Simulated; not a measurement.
{"formula": "CaBiCuS3", "space_group": "P2_1/m", "property": "surface energy and band edges", "of": {"face": "(1 0 0)", "termination": "Cu, with S at 0.14 Å beneath it as cut"}, "method": {"name": "r²SCAN on a slab, with HSE06 for the band edges that are marked so", "program": "dft", "known_error": "In our tests on ten faces, ionisation energies were on average 0.4 eV off in HSE06 and 0.8 in r²SCAN, and up to 1.1 and 1.7 too low (MgO), and seven faces' affinities 0.3 and 0.4 eV off on average, and up to 0.9 and 1.2; the surface energy is untested."}, "notes": ["The band edges are the crystal's own, and leave out the face's states in the gap.", "The slab is bare and stoichiometric. A learned potential (PET-OMat) chose its cut and starting positions, from which r²SCAN relaxed it, with its middle held. A reconstruction may have been missed.", "The remaining notes are on the crystal's structure and ground state.", "r²SCAN puts Cu's and Ag's filled d levels too high, so such a compound's gap is typically 0.6 to 1.1 eV too narrow, and can close.", "With spin–orbit coupling a gap in r²SCAN is usually too narrow, so it needn't be nearer the real one than the gap without."], "values": {"surface_energy_J_per_m2": 0.45, "ionisation_energy_eV": 4.52, "electron_affinity_eV": 3.18, "ionisation_energy_hse06_eV": 5.12, "electron_affinity_hse06_eV": 3.14, "gap_at_face_eV": 1.17, "empty_surface_states_below_conduction_bottom_eV": 0.16, "tensile_surface_stress_averaged_over_directions_N_per_m": 1.0, "outer_atoms_move_out_from_slab_middle_A": {"Cu": -0.09}}, "structure": {"cell": {"a": 8.256, "b": 3.881, "c": 8.512, "beta": 101.06}, "sites": [["Ca", "2e", 0.1717, 0.25, 0.2329], ["Bi", "2e", 0.6644, 0.25, 0.1734], ["Cu", "2e", 0.0818, 0.25, 0.5799], ["S", "2e", 0.099, 0.25, 0.8647], ["S", "2e", 0.5873, 0.25, 0.8367], ["S", "2e", 0.789, 0.25, 0.5041]], "relaxed_in": "r²SCAN", "starting_structure": "a calculated one from the Alexandria database", "slab": {"atoms": 36, "thickness_A": 24.3, "surface_cell": {"a": 3.88, "b": 8.51, "gamma": 90.0}}}, "ground_state": {"method": "r²SCAN", "program": "dft", "energy_above_hull_meV_per_atom": 57, "magnetic_order": "none"}, "notes_on_the_results": {"notes": ["The cut breaks 12.1 Ca–S (2.96 Å) and 6.1 Cu–S (2.38 Å) bonds per nm², besides 6.1 Cu–Cu (2.59 Å) contacts, for the two new faces together.", "The values leave out spin–orbit coupling, which takes the crystal's gap from 1.33 to 0.60 eV, and can move both band edges."]}, "run_times": {"this_property": ["The learned potential PET-OMat, first guess at the structure, which DFT may not use (12 atoms): 10 s on 4 vCPUs (AMD EPYC).", "The learned potential PET-OMat, screening and relaxations of candidate slabs, 3 runs (at most 128 atoms): from 41 s (1 face) to 4.9 min (14 faces) on 16 vCPUs, summing to 6.5 min.", "r²SCAN relaxation in a fixed cell, 6 runs (10 k-points, cell with vacuum): from 10 s (24 atoms, 6 steps) to 21 s (36 atoms, 7 steps) on 16 vCPUs, summing to 85 s.", "r²SCAN single point, 9 runs: from 14 s (12 atoms, 54 k-points) to 53 s (24 atoms, 12 k-points, cell with vacuum) on 4 vCPUs (Intel Xeon), summing to 4.7 min.", "r²SCAN single point, 3 runs (36 atoms, cell with vacuum): from 13 s to 24 s (both of those: 18 k-points) on 16 vCPUs, summing to 50 s.", "r²SCAN single point with band energies, 3 runs (36 atoms, cell with vacuum): from 28 s to 37 s (both of those: 18 k-points, bands at 26 k-points) on 16 vCPUs (AMD EPYC), summing to 1.7 min.", "r²SCAN single point with band energies, 2 runs (12 atoms, bands at 1 k-point): 11 s (30 k-points) and 16 s (72 k-points) on 4 vCPUs (Intel Xeon).", "HSE06 single point with band energies (12 atoms, 72 k-points, bands at 3 k-points): 23 s on 16 vCPUs (AMD EPYC).", "HSE06 single point, 3 runs (24 atoms, 8 k-points, cell with vacuum): 23 to 59 s each on 16 vCPUs (AMD EPYC), summing to 1.8 min.", "Together these used 3.7 vCPU-hours.", "These runs were for 3 cuts of its faces together."]}}